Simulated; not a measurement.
{"formula": "Ca2Co2RhIr2B4", "space_group": "Fmmm", "property": "magnetic ground state among collinear orders", "method": {"name": "r²SCAN", "program": "dft", "known_error": "On metals of V to Ni other than oxides and halides in our tests, it told rightly whether a magnet has a net moment or is an antiferromagnet in 82 of 96, made strong magnets' net moments 14% too large on average, and gave moments to 13 of 22 that have no magnetic order. Its competing phases and elements may have used any of our builds. Put on one zero, their energies agreed within 0.13 meV per atom in nine of ten, but about one magnetic run in fifty ended in another state."}, "notes": ["The values leave out spin–orbit coupling.", "r²SCAN puts the magnetic metals Cr, Fe and Co too low in energy beside many of their compounds, so one that has been made can seem unstable, most of all where that element is among its competing phases."], "structure": {"cell": {"a": 5.371, "b": 9.786, "c": 10.927}, "sites": [["Ca", "8i", 0, 0, 0.3563], ["Co", "8e", 0.25, 0.25, 0], ["Rh", "4a", 0, 0, 0], ["Ir", "8f", 0.25, 0.25, 0.25], ["B", "16m", 0, 0.1678, 0.1233]], "relaxed_in": "r²SCAN", "starting_structure": "a calculated one from the Open Quantum Materials Database"}, "values": {"magnetic_order": "none", "kind_of_order_is_decided_in_this_method": true, "net_moment_μB_per_formula_unit": 0.0}, "ground_state": {"method": "r²SCAN", "program": "dft", "energy_above_hull_meV_per_atom": 56}, "notes_on_the_results": {"notes": ["No lower state came from starting with parallel or opposed spins."]}}